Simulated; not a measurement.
{"formula": "InAlP2", "space_group": "P-4m2", "property": "a dopant's or impurity's charge states, levels and formation energy", "of": {"defect": "V on In's site"}, "series": ["Guests on In's site in InAlP2 (P-4m2)", "V on In's site in different crystals"], "results": {"r²SCAN": {"method": {"name": "r²SCAN supercell at one k-point, searched from several starting structures in PBEsol, corrected for its size, and set against HSE06's band edges, with the energies of the states that are stable or nearly so from a larger supercell of 96 atoms", "program": "VASP 6.6.1 for the supercells and the alignment of the band edges, and our DFT code for the host's permittivities, gap in HSE06 and competing phases, with our own scripts for the search, the relaxations and the size correction", "known_error": "As it's run here, against 45 measured levels of 3d metals on a site (19 in Si or Ge), this method was 0.21 eV off on average, or 17% of the gap (101% at worst), and mostly too high, where guessing mid-gap is 24% off. Any that it didn't find in the gap (8) count as at its edge. That missed our pass mark, since it often mistook the change from one guest to another. As it's run here, 30 levels of 3d metals were 0.19 eV from measured ones on average, or 22% of their mean depth, and mostly too high. Any that it didn't find in the gap (1) count as at its edge. The tests of the method as it's run here weren't blind: the calculation, and our rules for which values count, were refined after results on those cases had been seen, though nothing was fitted to them. With earlier builds and no larger supercell, a blind test passed our mark on 28 levels of Ti to Cu, nearly all in tetrahedral semiconductors, whose depths were 0.18 eV from measured ones on average (21% of the mean depth), though both in gaps of over 3.5 eV were 0.8 eV too high. Formation energies were checked only for 8 interstitial 3d metals in Si, and were 0.43 eV (16%) from measured ones on average, and mostly too low.", "formation_energies": "They are VASP's, all lowered by 0.04 eV, which is our DFT code's difference from it on single points at a charge of 0, each with its own elements. That is because VASP's PAW files here are lighter."}, "values": {"host_band_gap_in_HSE06_eV": 2.27, "stable_charges": [1, 0, -1], "transition_levels": [{"charges": "+1/0", "above_valence_band_eV": 0.31, "below_conduction_band_eV": 1.96}, {"charges": "0/-1", "above_valence_band_eV": 1.79, "below_conduction_band_eV": 0.48}], "formation_energy_with_fermi_level_at_valence_band_top_eV": {"+2": 1.44, "+1": 1.13, "0": 1.44, "-1": 3.23, "-2": 5.89}, "formation_energy_with_fermi_level_in_mid_gap_eV": 1.44, "growth_for_these_energies": {"favours_the_defect": "most", "chemical_potentials_from_elements_at_0_K_eV": {"V": -1.72, "In": -0.63}, "in_equilibrium_with": ["the phases into which the crystal would decompose, in its place", "solid InP from the Materials Project", "solid VP from the Materials Project"]}, "unpaired_electrons": {"+1": 1, "0": 2, "-1": 3}}, "bader_charges": {"method": "Bader's partition of r²SCAN's density in our DFT code, on VASP's structures and spins, in units of e. They are usually much smaller than formal charges.", "by_the_cell's_charge": {"+1": {"guest": 1.38, "atom_that_it_replaces": 0.97, "nearest_neighbours": [{"element": "P", "count": 4, "mean_charge": -1.56, "in_the_perfect_crystal": -1.58}]}, "0": {"guest": 1.32, "atom_that_it_replaces": 0.97, "nearest_neighbours": [{"element": "P", "count": 4, "mean_charge": -1.65, "in_the_perfect_crystal": -1.58}]}, "−1": {"guest": 1.19, "atom_that_it_replaces": 0.97, "nearest_neighbours": [{"element": "P", "count": 4, "mean_charge": -1.73, "in_the_perfect_crystal": -1.58}]}}}, "second_code": {"method": "Our DFT code repeated the stable states in r²SCAN as single points on VASP's structures and spins, with its own PAW files and its own energies of the elements. It then searched each for a lower electronic state, with the spin free and the atoms held. The structures, the band edges, any change in a larger supercell and any hydrogen-like estimate are taken from the first calculation, so those aren't checked.", "levels_above_valence_band": {"(+1/0)": {"VASP_eV": 0.31, "dft_eV": 0.31, "difference_as_percent_of_the_gap": 0.2}, "(0/−1)": {"VASP_eV": 1.79, "dft_eV": 1.79, "difference_as_percent_of_the_gap": 0.1}}, "formation_energy_from_the_elements_in_mid_gap": {"VASP_eV": 0.4, "dft_eV": 0.35, "difference_as_percent": -10.6}, "search_by_charge": {"+1": "It found no state more than 0.05 eV lower.", "0": "It found no state more than 0.05 eV lower.", "−1": "It found no state more than 0.05 eV lower."}}}, "HSE06": {"method": {"name": "HSE06 supercell at one k-point, with the atoms relaxed from where r²SCAN left them after a search in PBEsol, and corrected for its size, with r²SCAN's changes of energy in a larger supercell of 96 atoms", "program": "Our DFT code, after the semilocal runs in VASP 6.6.1, with our own scripts for the search, the relaxations and the size correction", "known_error": "As it's run here, against 45 measured levels of 3d metals on a site (19 in Si or Ge), this method was 0.18 eV off on average, or 16% of the gap (101% at worst), where guessing mid-gap is 24% off. Any that it didn't find in the gap (7) count as at its edge. That missed our pass mark, since it often mistook the change from one guest to another. As it's run here, 30 levels of 3d metals were 0.18 eV from measured ones on average, or 21% of their mean depth. Any that it didn't find in the gap (5) count as at its edge. The tests of the method as it's run here weren't blind: the calculation, and our rules for which values count, were refined after results on those cases had been seen, though nothing was fitted to them."}, "values": {"host_band_gap_eV": 2.27, "stable_charges": [0, -1], "transition_levels": [{"charges": "0/-1", "above_valence_band_eV": 1.62, "below_conduction_band_eV": 0.64}], "capture_of_a_carrier": {"charge_before": -1, "captures": "hole", "zero_phonon_line_eV": 1.62, "relaxation_energy_eV": 0.2, "mean_phonon_energy_meV": 37, "huang_rhys_factor": 5.5, "classical_barrier_to_nonradiative_capture_eV": 2.49, "emission_peak_if_radiative_eV": 1.42, "emission_width_at_300_K_eV": 0.26}}}, "DD-RSH-CAM": {"method": {"name": "DD-RSH-CAM supercell at one k-point, with the atoms relaxed from where r²SCAN left them after a search in PBEsol, and corrected for its size, with r²SCAN's changes of energy in a larger supercell of 96 atoms", "program": "Our DFT code, after the semilocal runs in VASP 6.6.1, with our own scripts for the search, the relaxations and the size correction", "known_error": "As it's run here, against 42 measured levels of 3d metals on a site (19 in Si or Ge), this method was 0.23 eV off on average, or 19% of the gap (89% at worst), where guessing mid-gap is 24% off. Any that it didn't find in the gap (7) count as at its edge. That missed our pass mark, since it often mistook the change from one guest to another. It gave no value for 3 more. As it's run here, 27 levels of 3d metals were 0.44 eV from measured ones on average, or 51% of their mean depth. We count that as a miss. Any that it didn't find in the gap (7) count as at its edge. It gave no value for 3 more, which may be the harder ones. The tests of the method as it's run here weren't blind: the calculation, and our rules for which values count, were refined after results on those cases had been seen, though nothing was fitted to them."}, "values": {"host_band_gap_eV": 2.38, "stable_charges": [0, -1], "transition_levels": [{"charges": "0/-1", "above_valence_band_eV": 1.57, "below_conduction_band_eV": 0.81}], "capture_of_a_carrier": {"charge_before": -1, "captures": "hole", "zero_phonon_line_eV": 1.57, "relaxation_energy_eV": 0.26, "mean_phonon_energy_meV": 36, "huang_rhys_factor": 7.1, "classical_barrier_to_nonradiative_capture_eV": 1.66, "emission_peak_if_radiative_eV": 1.31, "emission_width_at_300_K_eV": 0.29}}}}, "formation_energy_from_the_elements_in_mid_gap": {"about": "The guest comes from its element at 0 K, and any atom that it replaces returns to its own, so no compound limits their chemical potentials. The Fermi level is in the middle of HSE06's gap, and each method has its own lowest charge there. The elements have r²SCAN's structures and magnetic orders in each method, but for weak moments and moves worth under 0.05 eV, and any change that r²SCAN found in a larger supercell is added in each. Unless it's noted otherwise, the r²SCAN and rev-vdW-DF2 values are VASP's, shifted by our DFT code's difference from it on single points in r²SCAN. The HSE06 value comes from the same code and supercells as its levels, with no dispersion forces. The rev-vdW-DF2 value comes from single points in VASP on r²SCAN's structures and spins, at each charge within 0.5 eV of the lowest in r²SCAN. HSE06's and rev-vdW-DF2's formation energies haven't been checked against measurements. HSE06's value rests on elemental V, and a hybrid is poorly suited to a metal with partly filled d bands.", "r²SCAN": {"program": "VASP, shifted towards our DFT code", "charge": 0, "energy_eV": 0.35}, "HSE06": {"program": "our DFT code", "charge": 0, "energy_eV": -0.25, "by_charge_with_fermi_level_at_valence_band_top_eV": {"0": -0.25, "−1": 1.37}}, "rev-vdW-DF2": {"program": "VASP, shifted towards our DFT code", "charge": 0, "energy_eV": 0.65}, "agreement": {"on_the_sign": "they disagree", "spread_eV": 0.9, "spread_as_percent_of_the_mean_size": 216}}, "explaining_quantities": {"about": "These are for the first supercell, and the charges that came out stable, except those whose energy is only an estimate. Each functional relaxes from the last one's structure, and stops once it's predicted to gain under 8 meV more (16 in r²SCAN, after its first step), so distances may be a few hundredths of an Å off its own minimum, or still the last one's. One k-point can split bonds that should be equal, by as much as 6% for a soft centre in a narrow gap, and so a splitting of that size doesn't show a real distortion. A guest's move off its site may be false too. Orbitals are Kohn–Sham ones at the supercell's one k-point, which misses the band edges, and count from that functional's own valence-band top with no correction for the cell's charge, so they aren't transition levels. The nearest atoms needn't all be bonded.", "host_band_edges_on_r²SCAN's_structure_with_the_mean_potentials_aligned": {"r²SCAN": {"valence_band_top_eV": 0.0, "conduction_band_bottom_eV": 1.92}, "HSE06": {"valence_band_top_eV": -0.27, "conduction_band_bottom_eV": 2.0}}, "host_static_permittivity_in_r²SCAN_principal_values": [10.9, 10.9, 11.0], "r²SCAN": {"moments_and_shares": "within VASP's atomic spheres", "nearest_atoms_of_the_replaced_atom_Å": {"P": [2.54, 2.54, 2.54, 2.54]}, "by_charge": {"+1": {"nearest_atoms_Å": {"P": [2.36, 2.36, 2.37, 2.37]}, "guest_off_its_site_Å": 0.02, "largest_move_of_a_host_atom_Å": 0.2, "the_cell's_moment_μB": 1, "moment_on_the_guest_μB": 1.21, "highest_filled_orbital": {"eV": -0.32, "percent_on_the_guest": 43}, "lowest_empty_orbital": {"eV": 0.29, "percent_on_the_guest": 76}}, "0": {"nearest_atoms_Å": {"P": [2.4, 2.41, 2.41, 2.41]}, "guest_off_its_site_Å": 0.02, "largest_move_of_a_host_atom_Å": 0.14, "the_cell's_moment_μB": 2, "moment_on_the_guest_μB": 1.87, "highest_filled_orbital": {"eV": 0.08, "percent_on_the_guest": 73}, "lowest_empty_orbital": {"eV": 1.44, "percent_on_the_guest": 78}}, "-1": {"nearest_atoms_Å": {"P": [2.43, 2.43, 2.43, 2.44]}, "guest_off_its_site_Å": 0.04, "largest_move_of_a_host_atom_Å": 0.15, "the_cell's_moment_μB": 3, "moment_on_the_guest_μB": 2.33, "highest_filled_orbital": {"eV": 1.41, "percent_on_the_guest": 79}, "lowest_empty_orbital": {"eV": 2.07, "percent_on_the_guest": 71}}}}, "HSE06": {"moments_and_shares": "Hirshfeld's and Voronoi's, in our DFT code", "nearest_atoms_of_the_replaced_atom_Å": {"P": [2.54, 2.54, 2.54, 2.54]}, "by_charge": {"0": {"nearest_atoms_Å": {"P": [2.41, 2.41, 2.42, 2.42]}, "guest_off_its_site_Å": 0.01, "largest_move_of_a_host_atom_Å": 0.13, "the_cell's_moment_μB": 2, "moment_on_the_guest_μB": 1.97, "highest_filled_orbital": {"eV": -0.4, "percent_on_the_guest": 2}, "lowest_empty_orbital": {"eV": 1.99, "percent_on_the_guest": 47}}, "-1": {"nearest_atoms_Å": {"P": [2.45, 2.45, 2.45, 2.47]}, "guest_off_its_site_Å": 0.06, "largest_move_of_a_host_atom_Å": 0.14, "the_cell's_moment_μB": 3, "moment_on_the_guest_μB": 2.58, "highest_filled_orbital": {"eV": 0.94, "percent_on_the_guest": 54}, "lowest_empty_orbital": {"eV": 2.57, "percent_on_the_guest": 3}}}}, "DD-RSH-CAM": {"moments_and_shares": "Hirshfeld's and Voronoi's, in our DFT code", "nearest_atoms_of_the_replaced_atom_Å": {"P": [2.54, 2.54, 2.54, 2.54]}, "by_charge": {"0": {"nearest_atoms_Å": {"P": [2.42, 2.43, 2.43, 2.43]}, "guest_off_its_site_Å": 0.01, "largest_move_of_a_host_atom_Å": 0.12, "the_cell's_moment_μB": 2, "moment_on_the_guest_μB": 2.02, "highest_filled_orbital": {"eV": -0.4, "percent_on_the_guest": 0}, "lowest_empty_orbital": {"eV": 2.28, "percent_on_the_guest": 38}}, "-1": {"nearest_atoms_Å": {"P": [2.48, 2.48, 2.48, 2.5]}, "guest_off_its_site_Å": 0.11, "largest_move_of_a_host_atom_Å": 0.12, "the_cell's_moment_μB": 3, "moment_on_the_guest_μB": 2.67, "highest_filled_orbital": {"eV": 0.46, "percent_on_the_guest": 41}, "lowest_empty_orbital": {"eV": 2.7, "percent_on_the_guest": 3}}}}}, "structure": {"host": {"relaxed_in": "r²SCAN", "relaxed_by": "our DFT code", "cell": {"a": 4.016, "c": 5.694}, "sites": [["In", "1a", 0, 0, 0], ["Al", "1c", 0.5, 0.5, 0.5], ["P", "2g", 0, 0.5, 0.2724]], "starting_structure": "a calculated one, made by putting other elements into a structure from the Materials Project or the Crystallography Open Database and relaxing it with the learned potential PET-OMat"}, "defect_in_r²SCAN": {"supercell_vectors_Å": [[-4.016, -8.033, -5.694], [4.016, -8.033, 5.694], [-8.033, 4.016, 5.694]], "the_16_nearest_atoms_from_the_guest_by_charge_Å": {"+1": [["P", -1.82, 0.0, -1.5], ["P", 1.83, 0.01, -1.5], ["P", 0.0, -1.87, 1.45], ["P", -0.01, 1.86, 1.46], ["In", -3.97, 0.01, 0.01], ["In", 3.97, -0.01, 0.0], ["Al", 2.02, 1.98, 2.82], ["Al", -2.02, -1.99, 2.82], ["Al", 2.03, -1.98, 2.82], ["In", -0.01, -4.01, -0.05], ["In", 0.03, 4.01, -0.04], ["Al", -2.03, 1.99, 2.83], ["Al", 1.98, -2.01, -2.85], ["Al", -1.96, 2.03, -2.86], ["Al", 1.99, 2.02, -2.85], ["Al", -1.97, -2.04, -2.86]], "0": [["P", 0.0, -1.91, 1.46], ["P", -0.01, 1.91, 1.47], ["P", 1.89, 0.0, -1.5], ["P", -1.89, 0.0, -1.49], ["In", -3.98, 0.01, 0.0], ["In", 3.98, -0.01, -0.02], ["Al", 2.0, 1.99, 2.82], ["Al", -2.0, -1.99, 2.82], ["Al", 2.0, -1.99, 2.82], ["Al", -2.01, 1.99, 2.82], ["In", 0.0, -4.0, -0.02], ["In", 0.02, 4.0, -0.02], ["Al", -1.98, 2.0, -2.85], ["Al", 1.99, -2.0, -2.84], ["Al", 1.99, 2.0, -2.84], ["Al", -1.99, -2.0, -2.85]], "-1": [["P", 0.04, -1.9, 1.51], ["P", 0.05, 1.89, 1.53], ["P", -1.86, -0.02, -1.57], ["P", 1.9, -0.02, -1.54], ["In", -3.9, -0.01, -0.04], ["In", 0.04, 3.93, 0.01], ["In", 0.03, -3.95, 0.01], ["In", 3.96, -0.01, -0.05], ["Al", -1.95, 1.99, 2.83], ["Al", -1.95, -2.0, 2.83], ["Al", -1.96, 1.97, -2.86], ["Al", 2.02, 1.96, -2.86], ["Al", -1.96, -2.0, -2.87], ["Al", 2.02, 2.0, 2.85], ["Al", 2.02, -2.01, 2.84], ["Al", 2.03, -1.99, -2.87]]}}}, "notes": {"on all the methods": ["Charges from +2 to −2 were calculated, in a supercell of 48 atoms whose images lie 10.6 Å apart. There, at one mean-value k-point, away from Γ, VASP relaxed 46 defect structures with PBEsol, and then, with r²SCAN, the best at each charge that the defect held. A relaxation stops, often at its first step in the second functional, once it is predicted to gain under 4 meV more in the first or 8 meV in the second (16 after its first step), and that gain is counted. One that runs out of steps may have up to 50 meV left. The size correction (after Kumagai and Oba) uses a static permittivity of 10.9 to 11.0 by axis. Of the structures in PBEsol, 20 began from random distortions, at charges of +2, +1, 0, −1 and −2. Where PBEsol left other forms near the best there, the lowest few were relaxed in r²SCAN too. That stage found no clearly lower state that is counted.", "Only the nearest neighbours are listed, so longer bonds may be left out.", "Every value leaves out spin–orbit coupling, which in r²SCAN narrows the host's gap by 0.05 eV (3%).", "The host was relaxed with its symmetry kept. On a coarser k-mesh that both codes took, VASP's gap with the supercell's PAW files differs from our DFT code's in HSE06 by +0.003 eV (+0.1%), and in DD-RSH-CAM by +0.011 eV (+0.5%).", "DD-RSH-CAM's share of exact exchange comes from the electronic permittivity in r²SCAN, and wasn't made self-consistent. Fitted to the screening in the random-phase approximation on r²SCAN's bands, its inverse range is 1.22 Å⁻¹.", "The search can still miss a lower structure. In 91 settled defects of a random sample, twelve further random starting structures at each charge that they held lowered the least energy at some Fermi level by over 0.1 eV in 11, in r²SCAN's first supercell. The median of those falls was 0.4 eV (17% of the gap), and the largest 1.9 eV. Counting unstable charges too, 27 of 424 states fell by over 0.1 eV. This record's values include no such further random structures.", "To scale any error here, 0.1 eV is 4.4% of this crystal's gap in HSE06. The tests and other runs of ours that the methods' notes cite mostly used earlier builds of the programs."], "on r²SCAN": ["Aligned by the mean electrostatic potential, HSE06's valence-band top lies 0.27 eV below r²SCAN's, and its conduction-band bottom 0.08 eV above r²SCAN's, whose gap is 1.92 eV with the supercell's settings. Unless it is said below, a deep level stays put while those edges move, so its depth changes by that edge's shift.", "With r²SCAN, VASP also relaxed the states that are stable or nearly so in a larger supercell, of 96 atoms whose images lie 13.9 Å apart, and corrected them likewise. That changed their energies by +0.02 eV at +1, +0.08 eV at 0 and +0.08 eV at −1. The results include those changes, while the structures and the relaxation that follows a capture are the first cell's. Any other charge takes the change of the nearest one that was repeated. Counting from the valence-band top, the first cell alone gave (+1/0) at 0.26 eV; (0/−1) at 1.78 eV.", "At a charge of +1, with one unpaired electron and 81% of the atoms' spin on one V, it has 4 P at 2.36 Å, where In had 4 P at 2.54 Å. At a charge of 0, with two unpaired electrons and 88% of the atoms' spin on one V, it has 4 P at 2.41 Å, where In had 4 P at 2.54 Å. At a charge of −1, with three unpaired electrons and 88% of the atoms' spin on one V, it has 4 P at 2.43 Å, where In had 4 P at 2.54 Å.", "These energies put the crystal 14 meV per atom above its competing phases of other formulas, which is within the functional's error, so it is taken as level with them, which narrows the chemical potentials' range or fixes them.", "Of that relaxation, 0.05 eV is the correction for the cell's size, mostly for the ions' polarisation beyond it. The motion and its forces are only those within the cell. They relax too little within the cell for the phonons' energy to be told from noise, but by a classical estimate the band is 0.20 eV wide at half its height at 300 K. As it came, that energy is 35 meV, for a Huang–Rhys factor of 3.8, which is only for information. The two states' parabolas cross 5.1 eV up, which is the classical barrier to capture without light. Any error in HSE06's gap passes into these energies. This isn't the light of a transition within V's own d or f shells, which wasn't calculated. With so little relaxation the barrier can't be told from noise either. In our tests of an earlier version of this method in GaN, emission peaks were 0.15 to 0.9 eV too low, or 4 to 26% of its gap.", "Where V has a partly filled d or f shell, its levels are less sure, since r²SCAN misplaces such a shell.", "The chemical potentials rest on energies at 0 K in r²SCAN, by our DFT code, of the elements, the host and any competing phases, each relaxed within its symmetry and searched for lower magnetic states in small cells. Those phases were picked from lists of known and predicted crystals by earlier calculations and learned potentials' estimates, so one may have been missed. Unmeasured cells that seem to be only the host with a little of the guest weren't counted.", "The formation energy depends only on the difference between the two chemical potentials, and other pairs may give the same."], "on HSE06": ["Our DFT code then relaxed the perfect cell and five of the defect's structures in HSE06, on the same lattice. The perfect cell's atoms hardly moved. The valence-band top and the gap of 2.27 eV are HSE06's by our DFT code for the crystal's own cell, whose atoms were relaxed likewise, but on a k-mesh and with its symmetry kept. That hardly changed the gap.", "At each structure's end our DFT code searched for a lower electronic state, with the net spin free. The atoms were held in that search, so it can miss a state that is lower only once they have moved. For the states that count it found none more than 0.03 eV lower.", "With r²SCAN, VASP also relaxed the states that are stable or nearly so in a larger supercell, of 96 atoms whose images lie 13.9 Å apart, and corrected them likewise. That changed their energies by +0.02 eV at +1, +0.08 eV at 0 and +0.08 eV at −1. HSE06 wasn't run in that cell, and its energies at those charges are given the same changes. Any other charge takes the change of the nearest one that was repeated.", "As the Fermi level rises through the gap, the defect's charge goes from 0 to −1. (0/−1) lies 1.62 eV above the valence-band top and 0.64 eV below the conduction-band bottom. No positive state was found to be stable in the gap (though the crossing (+1/0) lies only 0.03 eV inside the valence band).", "At a charge of 0, with two unpaired electrons and 94% of the atoms' spin on one V, it has 4 P at 2.41 Å, where In had 4 P at 2.54 Å. At a charge of −1, with three unpaired electrons and 86% of the atoms' spin on one V, it has 4 P at 2.46 Å, where In had 4 P at 2.54 Å.", "The defect's own relaxation in HSE06 gained 0.01 eV at +2, 0.00 eV at +1, 0.01 eV at 0, 0.03 eV at −1 and 0.02 eV at −2.", "At a charge of −1 the defect can capture a hole from the valence-band top, which frees 1.62 eV. The atoms then move, by 1.9 amu^½ Å in mass-weighted distance, and give 0.20 eV to phonons, so the emission peaks at 1.42 eV. Of that relaxation, 0.06 eV is the correction for the cell's size, mostly for the ions' polarisation beyond it. The motion and its forces are only those within the cell. By the forces that set off that motion, the phonons' mean energy is 37 meV, and so the Huang–Rhys factor is 5.5. That makes the band 0.20 eV wide at half its height in the cold, and 0.26 eV at 300 K. The two states' parabolas cross 2.5 eV up, which is the classical barrier to capture without light. Any error in HSE06's gap passes into these energies. Stiff modes rule the phonons' mean energy, so the Huang–Rhys factor is a lower bound. This isn't the light of a transition within V's own d or f shells, which wasn't calculated. This hybrid's light, as it's calculated here, wasn't checked against measurement.", "Where V has a partly filled d or f shell, its levels are less sure, since its starting structures and spins come from semilocal functionals, and a hybrid too can misplace such a shell."], "on DD-RSH-CAM": ["Our DFT code then relaxed the perfect cell and five of the defect's structures in DD-RSH-CAM, on the same lattice. The perfect cell's atoms moved by up to 0.01 Å, which gained 0.00 eV, and the defect's structures were given the same moves beforehand. The valence-band top and the gap of 2.38 eV are DD-RSH-CAM's by our DFT code for the crystal's own cell, whose atoms were relaxed likewise, but on a k-mesh and with its symmetry kept. That hardly changed the gap. DD-RSH-CAM's share of exact exchange falls from 100% at short range to 12% at long range, which is the inverse of the crystal's electronic permittivity, and is half way between at 0.4 Å.", "At each structure's end our DFT code searched for a lower electronic state, with the net spin free. The atoms were held in that search, so it can miss a state that is lower only once they have moved. At a charge of +2 it found a state 0.25 eV lower, with a net moment of 0.0 μB, which isn't counted, since a carrier is in a band or a wide orbital there, which gains too much by exchange with itself in so small a cell.", "With r²SCAN, VASP also relaxed the states that are stable or nearly so in a larger supercell, of 96 atoms whose images lie 13.9 Å apart, and corrected them likewise. That changed their energies by +0.02 eV at +1, +0.08 eV at 0 and +0.08 eV at −1. DD-RSH-CAM wasn't run in that cell, and its energies at those charges are given the same changes. Any other charge takes the change of the nearest one that was repeated.", "As the Fermi level rises through the gap, the defect's charge goes from 0 to −1. (0/−1) lies 1.57 eV above the valence-band top and 0.81 eV below the conduction-band bottom. No positive state was found to be stable in the gap (though the crossing (+1/0) lies only 0.36 eV inside the valence band).", "That puts (+1/0) 1.96 eV and (0/−1) 0.48 eV below HSE06's conduction-band bottom.", "At a charge of 0, with two unpaired electrons and 95% of the atoms' spin on one V, it has 4 P at 2.43 Å, where In had 4 P at 2.54 Å. At a charge of −1, with three unpaired electrons and 89% of the atoms' spin on one V, it has 4 P at 2.49 Å, where In had 4 P at 2.54 Å.", "In DD-RSH-CAM some of the charge is in a band at a charge of −2, so that state is left out.", "The defect's own relaxation in DD-RSH-CAM gained 0.02 eV at +2, 0.01 eV at +1, 0.01 eV at 0 and 0.08 eV at −1.", "At a charge of −1 the defect can capture a hole from the valence-band top, which frees 1.57 eV. The atoms then move, by 2.0 amu^½ Å in mass-weighted distance, and give 0.26 eV to phonons, so the emission peaks at 1.31 eV. Of that relaxation, 0.06 eV is the correction for the cell's size, mostly for the ions' polarisation beyond it. The motion and its forces are only those within the cell. By the forces that set off that motion, the phonons' mean energy is 36 meV, and so the Huang–Rhys factor is 7.1. That makes the band 0.23 eV wide at half its height in the cold, and 0.29 eV at 300 K. The two states' parabolas cross 1.7 eV up, which is the classical barrier to capture without light. Any error in DD-RSH-CAM's gap passes into these energies. Stiff modes rule the phonons' mean energy, so the Huang–Rhys factor is a lower bound. This isn't the light of a transition within V's own d or f shells, which wasn't calculated. This hybrid's light, as it's calculated here, wasn't checked against measurement.", "Where V has a partly filled d or f shell, its levels are less sure, since its starting structures and spins come from semilocal functionals, and a hybrid too can misplace such a shell."]}, "run_times": ["HSE06 single point, with a search for lower states, in our DFT code, 2 runs (48 atoms): 224 to 249 s each on 8 vCPUs (Intel Xeon).", "HSE06 relaxation, with a search for lower states, in our DFT code, 6 runs (48 atoms): 144 to 648 s each on 8 vCPUs (AMD EPYC, Intel Xeon).", "HSE06 band edges of the host in our DFT code, 2 runs (4 atoms): 5 to 6 s each on 16 vCPUs (AMD EPYC).", "HSE06 relaxation of the host's own cell in our DFT code (4 atoms): 10 s on 8 vCPUs (Intel Xeon).", "DD-RSH-CAM single point, with a search for lower states, in our DFT code, 2 runs (48 atoms): 224 to 265 s each on 8 vCPUs (AMD EPYC, Intel Xeon).", "DD-RSH-CAM relaxation, with a search for lower states, in our DFT code, 6 runs (48 atoms): 183 to 1,329 s each on 8 vCPUs (AMD EPYC, Intel Xeon).", "DD-RSH-CAM band edges of the host in our DFT code, 2 runs (4 atoms): 6 to 7 s each on 16 vCPUs (AMD EPYC).", "DD-RSH-CAM relaxation of the host's own cell in our DFT code (4 atoms): 28 s on 8 vCPUs (Intel Xeon).", "HSE06 single point of a reference in our DFT code, 2 runs (1 atoms): 14 to 24 s each on 8 vCPUs (AMD EPYC).", "r²SCAN single point, with a search for lower states, in our DFT code, 4 runs (48 atoms): 46 to 132 s each on 8 vCPUs (AMD EPYC, Intel Xeon).", "r²SCAN single point of a reference in our DFT code, 2 runs (1 atoms): 3 s each on 8 vCPUs (AMD EPYC)."]}